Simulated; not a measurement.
{"formula": "In3GaO6", "space_group": "R-3", "property": "a calculation that gave no result", "of": {"calculation": "a search for hops in a learned potential", "settings": {"ion": "In", "by": "interstitial"}}, "method": {"name": "a search for hops in a learned potential, for the crystal as relaxed in r²SCAN", "program": "UPET 0.3.1, and the DFT code"}, "notes": ["The remaining notes are on the crystal's structure and ground state.", "The gap of an oxide of Zn, Cd, In or tetravalent Sn in r²SCAN is often half the real one."], "structure": {"cell": {"a": 8.94, "c": 10.578}, "sites": [["In", "18f", 0.0426, 0.2667, 0.2067], ["Ga", "3a", 0, 0, 0], ["Ga", "3b", 0, 0, 0.5], ["O", "18f", 0.0241, 0.2036, 0.4026], ["O", "18f", 0.0268, 0.185, 0.883]], "relaxed_in": "r²SCAN", "starting_structure": "a calculated one from the Alexandria database"}, "ground_state": {"method": "r²SCAN", "program": "dft", "energy_above_hull_meV_per_atom": 20, "magnetic_order": "none"}, "notes_on_the_results": {"notes": ["No barrier is given for interstitial In, since the search in the learned potential failed to reach the saddle of a hop that may decide the barrier, and a second search, in PET-OMat, gave no sound path either. So DFT had no sound path to calculate. The search ran in the learned potential PET-MAD, in a supercell of 60 atoms that repeats every 8.9 Å, with the crystal's lattice held. The interstitial and its saddles were then relaxed again in a cell of 180 atoms (13.8 Å), whose energies are given. The potential has no notion of charge. The interstitial can rest in several forms. The lowest turned up only along one of the paths, and is at (0.00, 0.03, 0.33), with 3 O at 2.09 to 2.13 Å and 1 Ga at 2.79 Å (1 atom of Ga has moved 1.0 Å). Form A, which is as low, is at (0.00, 0.00, 0.31), with 6 O at 2.10 to 2.32 Å and 2 Ga at 2.74 to 3.15 Å. Form B, which is 0.57 eV higher, is at (0.28, 0.23, 0.33), with 6 O at 2.09 to 2.30 Å and 2 Ga at 3.05 to 3.09 Å. Energies are counted from the interstitial's lowest form. The interstitial's lowest hops are one from form A to form B, of 3.70 Å, with its saddle at 0.61 eV (1.67 in the smaller cell); one from form A to form B, in which 2 atoms move together, by 2.45 and 2.01 Å, at 1.09 eV; one from form B to form B, in which 2 atoms move, but not in step, by 2.87 and 2.57 Å, at 1.42 eV; one from form B to form B, in which 2 atoms move together, by 2.69 and 2.57 Å, at 1.45 eV; one from form A to form B, of 2.34 Å, at 1.48 eV (1.15 in the smaller cell). Of 30 candidate hops, 23 were followed to a saddle. As the potential relaxes them, without DFT, the hops that it followed to a saddle cross the crystal in the ab plane at 1.42 eV, which fails a check and may be far off. That figure doesn't count as a value. Halfway along, and roughly relaxed by the potential in the smaller cell, 2 hops whose saddles weren't reached lie at 0.37 eV (though its saddle is probably over 0.59) and 0.67 eV. The search broke down there, so that is no result. Their bands had their highest images at 33.65 eV and 18.55 eV when given up, which is no result either. The search was then repeated with PET-OMat as the potential. As the potential relaxes them, without DFT, the hops that it followed to a saddle cross the crystal in all three directions at 1.08 eV, which fails a check and may be far off. That figure doesn't count as a value. Halfway along, and roughly relaxed by the potential in the smaller cell, 2 hops whose saddles weren't reached lie at 0.25 eV (though its saddle is probably over 0.86) and 0.91 eV. The search broke down there, so that is no result. One of their bands had its highest image at 23.64 eV when given up, which is no result either. Every barrier, place, length and energy here, but the perfect crystal's, comes from structures that the learned potential relaxed and DFT didn't. Fixed settings of the search for hops, unless a run says otherwise: BFGS relaxes the defect's forms to 0.015 eV/Å or for 150 steps, whichever comes first. Each hop is first relaxed halfway along, in up to 5 of the roomiest ways past the atoms in between. Only hops that may bear on a barrier, and a few more, get a band, by one of those ways. Another way gets one only if its middle lies below that band's top, so a lower way can be missed. A band starts with 5 to 9 images between its ends, and has springs of 1 eV/Å² and the improved tangent. FIRE moves it to 0.3 eV/Å or for 25 steps, and then, with its top image climbing and looser limits for the others, to 0.04 eV/Å or for 80 steps. A band that passes a resting place is split there. A top image that hasn't settled is then moved on its own, by BFGS. A hop is given up if its ends relax to other places, if over 0.12 eV/Å is left on its top image, or if an atom jumps over 2.2 Å between images. In a larger cell BFGS relaxes each form and saddle to 0.01 eV/Å or for 110 steps, with a saddle kept from moving along its band. Any band still running 120 minutes into the search is stopped, and so is any relaxation at 180 minutes. Within one search, any second potential only recalculates the energies, with no atom moved, and its figures aren't given here."]}, "run_times": {"this_calculation": ["The learned potential PET-MAD, relaxations and nudged elastic bands for an interstitial's hops, then single points of the smaller cell in PET-OMat (61 atoms, at least 23 paths, minima and saddles relaxed again with 181 atoms): 2.1 h on 16 vCPUs (AMD EPYC).", "The learned potential PET-OMat, relaxations and nudged elastic bands for an interstitial's hops, then single points of the smaller cell in PET-MAD (61 atoms, at least 21 paths, minima and saddles relaxed again with 181 atoms): 2.1 h on 16 vCPUs (AMD EPYC).", "Together these used 68 vCPU-hours."]}}